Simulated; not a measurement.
{"formula": "CaAl2", "space_group": "Fd-3m", "property": "the elastic constants, and the bulk, shear and Young's moduli", "method": {"name": "small strains, starting from the crystal as relaxed in OFR2", "program": "VASP 6.6.1", "run_in": "OFR2", "as_run": ["VASP strained the relaxed crystal, in OFR2."], "in_general": "The cell is strained slightly along each independent direction, its atoms are relaxed, and the elastic constants are read from the stresses, in the ground state's own method and magnetic order. The moduli are Hill's means for a dense polycrystal at 0 K. They say how a perfect crystal gives at first, and nothing of when it yields or breaks. Our DFT code, VASP or ABINIT gives the forces and stresses, and our own scripts fit the constants to them. Outside our DFT code they also relax the atoms, and they correct VASP's stress for its cutoff."}, "notes": ["VASP strained the relaxed crystal, in OFR2."], "structure": {"origin_choice": 2, "cell": {"a": 7.942}, "sites": [["Ca", "8a", 0.125, 0.125, 0.125], ["Al", "16d", 0.5, 0.5, 0.5]], "relaxed_in": "OFR2", "starting_structure": "a measured one from the Crystallography Open Database"}, "values": {"bulk_modulus_in_GPa": 61, "shear_modulus_in_GPa": 44, "Young's_modulus_in_GPa": 107}, "notes_on_the_results": {"notes": ["Elastic constants in GPa (atoms relaxed under strains of about 2%): C₁₁ = 122, C₁₂ = 30.6, C₄₄ = 43.6.", "A polycrystal, by Hill's mean: bulk modulus 61.0 GPa, shear modulus 44.4 GPa, Young's modulus 107 GPa, Poisson's ratio 0.21."]}, "run_times": {"this_calculation": ["The learned potential PET-OMat, finite-difference Hessian to precondition DFT's relaxation, 2 runs (6 atoms): 10 to 15 s each on 4 vCPUs (AMD EPYC).", "VASP, OFR2 relaxation in a fixed cell for the elastic constants, 2 runs (6 atoms, 12×12×12 k-mesh, 2 steps): 5.2 to 5.7 min each on 16 vCPUs.", "Together these used 2.9 vCPU-hours."]}}